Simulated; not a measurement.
{"formula": "GeTe", "space_group": "R3m", "property": "the elastic constants, and the bulk, shear and Young's moduli", "method": {"name": "small strains, starting from the crystal as relaxed in MS2", "program": "VASP 6.6.1", "run_in": "MS2", "as_run": ["VASP strained the relaxed crystal, in MS2."], "by_quantity": ["bulk modulus: MS2, Hill's mean"], "in_general": "The cell is strained slightly along each independent direction, its atoms are relaxed, and the elastic constants are read from the stresses, in the ground state's own method and magnetic order. The moduli are Hill's means for a dense polycrystal at 0 K. They say how a perfect crystal gives at first, and nothing of when it yields or breaks. Our DFT code, VASP or ABINIT gives the forces and stresses, and our own scripts fit the constants to them. Outside our DFT code they also relax the atoms, and they correct VASP's stress for its cutoff."}, "notes": ["VASP strained the relaxed crystal, in MS2."], "caution": "Some of these results are doubtful; see the notes after them.", "structure": {"cell": {"a": 4.153, "c": 10.428}, "sites": [["Ge", "3a", 0, 0, 0], ["Te", "3a", 0, 0, 0.4765]], "relaxed_in": "MS2", "starting_structure": "a calculated one from the Materials Project"}, "values": {"bulk_modulus_in_GPa": 44, "shear_modulus_in_GPa": 36, "Young's_modulus_in_GPa": 85}, "notes_on_the_results": {"notes": ["Elastic constants in GPa (atoms relaxed under strains of about 1%, x along a and y in the plane of a and b): C₁₁ = 110, C₁₂ = 16.7, C₁₃ = 25.9, C₃₃ = 56.9, C₄₄ = 47.4, C₁₄ = −24.9.", "A polycrystal, by Hill's mean: bulk modulus 44.4 GPa, shear modulus 36.2 GPa, Young's modulus 85.4 GPa, Poisson's ratio 0.18. The crystal is so anisotropic that the mean is only a rough guide, since Reuss's and Voigt's bounds put the shear modulus between 30.2 and 42.2 GPa."]}, "run_times": {"this_calculation": ["The learned potential PET-OMat, finite-difference Hessian to precondition DFT's relaxation, 5 runs (2 atoms): 11 to 13 s each on 4 vCPUs (AMD EPYC), summing to 59 s.", "VASP, MS2 relaxation in a fixed cell for the elastic constants, 5 runs (2 atoms, 1,024 k-points): from 2.2 min (2 steps) to 3.7 min (3 steps) on 16 vCPUs, summing to 15 min.", "VASP, MS2 single point for the elastic constants (2 atoms, 1,024 k-points): 90 s on 4 vCPUs (Intel Xeon).", "Together these used 4.1 vCPU-hours."]}}